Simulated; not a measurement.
{"material": "amorphous La₀.₈Hf₀.₂O₁.₆ on GaN", "family": "amorphous insulators on GaN and silicon carbide", "design": {"channel": "GaN", "host": "La", "guest": "Hf", "share": 0.2, "nitrogen": 0}, "what": "one periodic stack of partly crystallised La₀.₈Hf₀.₂O₁.₆ and GaN(0001), with two interfaces", "formula": "Ga120Hf7La28H18N120O65", "method": "Quenched from the melt with the learned potential PET-MAD, and partly relaxed in r²SCAN with the channel's inner planes held. The barriers use this stack's line-up, HSE06 edges for the channel, and dielectric-dependent PBE0 edges for the vibrating glass. The channel is two mirrored halves, whose backs are capped with hydrogen and face each other across a gap.", "check_against_measurements": {"summary": "Barriers for holes were compared with 18 photoemission values from three groups, mostly of simple oxides on GaN. A change of insulator within one group's values was 0.63 eV off, against 1.03 eV for predicting no change, but among the metal oxides alone it was hardly better than predicting no change. Barriers for electrons failed the same check (1.6 eV off, no better than no change), and oxynitrides, the interface's own dipole and the other properties are unchecked.", "properties": {"barrier for holes": {"bar": "missed, with an error in a change of 0.63 eV, where 0.5 was allowed and predicting no change gives 1.03", "least_change_taken_as_resolved": "0.65 eV"}}, "failed": {"barrier for electrons": "an error in a change of 1.63 eV, against a bar of 0.50 and 1.60 for predicting no change"}}, "known_limit": "Against 12 measured cases on GaN and SiC, ten of this method's conduction edges were within about 0.8 eV, as often high as low. MgO's was about 3 eV too low, and that of an oxide of Al and Ti 1.5 eV too high. So a change in the barrier for electrons between insulators was no better than predicting none.", "caveats": ["By our own rule, a cell is partly crystallised if its cations' strongest Bragg peak is over half a perfect crystal's. Glassy ones have 0.15 to 0.4 of it, and some lie between.", "The hybrid's gaps of these glasses can miss those of real films by about 2 eV either way. Silica's is 9.9 eV against a measured 8.9 (Afanas'ev and Stesmans, 2000), and MgO's barriers on GaN are 2.3 eV for holes and 0.1 for electrons, against a measured 1.2 and 2.8 (Supardan and colleagues, 2019)."], "against_photoemission": "This very pair wasn't compared. In the check's La₂O₃ on GaN, the barrier for holes is 0.97 eV below one group's measured value. This design may miss by another amount.", "quench_ps": 13.8, "partly_crystallised": true, "strongest_bragg_peak_of_the_cations": 0.58, "barriers_ev": {"electrons": 2.023, "holes": 0.189}, "r2scan_gap_at_one_k_point_ev": 2.07, "largest_force_left_ev_angstrom": 0.241, "structure_from_learned_potential": {"lattice_angstrom": [[9.567, 5.524, 0.0], [-9.567, 5.524, 0.0], [0.0, 0.0, 46.364]], "sites_fractional": [["Ga", 0.0059, 0.5008, 0.6065], ["Ga", 0.1691, 0.8345, 0.6083], ["Ga", 0.9997, 0.0032, 0.6074], ["Ga", 0.1626, 0.3276, 0.5949], ["Ga", 0.3497, 0.6658, 0.6037], ["Ga", 0.3368, 0.186, 0.6064], ["Ga", 0.5038, 0.5128, 0.6014], ["Ga", 0.6524, 0.8167, 0.6028], ["Ga", 0.5017, 0.0054, 0.6067], ["Ga", 0.6658, 0.3309, 0.6062], ["Ga", 0.8365, 0.6671, 0.6065], ["Ga", 0.8271, 0.1605, 0.6039], ["N", 0.177, 0.6679, 0.5933], ["N", 0.3339, 0.0094, 0.5945], ["N", 0.1643, 0.1625, 0.5899], ["N", 0.3282, 0.4936, 0.5886], ["N", 0.4999, 0.8404, 0.5903], ["N", 0.5061, 0.3438, 0.5909], ["N", 0.6762, 0.6679, 0.5888], ["N", 0.8259, 0.9903, 0.5925], ["N", 0.6653, 0.1671, 0.5906], ["N", 0.8378, 0.4995, 0.5929], ["N", 0.0034, 0.836, 0.5932], ["N", 0.9965, 0.3302, 0.5909], ["Ga", 0.1678, 0.6674, 0.55], ["Ga", 0.3332, 0.0009, 0.5507], ["Ga", 0.1666, 0.163, 0.5477], ["Ga", 0.3343, 0.501, 0.5465], ["Ga", 0.5004, 0.8355, 0.5483], ["Ga", 0.5012, 0.3339, 0.5489], ["Ga", 0.6693, 0.6674, 0.5476], ["Ga", 0.833, 0.9984, 0.5495], ["Ga", 0.6657, 0.1666, 0.549], ["Ga", 0.8332, 0.4999, 0.5501], ["Ga", 0.0004, 0.8334, 0.5504], ["Ga", 0.997, 0.3335, 0.5479], ["N", 0.0, 0.5, 0.5353], ["N", 0.1667, 0.8333, 0.5353], ["N", 0.0, 0.0, 0.5353], ["N", 0.1667, 0.3333, 0.5353], ["N", 0.3333, 0.6667, 0.5353], ["N", 0.3333, 0.1667, 0.5353], ["N", 0.5, 0.5, 0.5353], ["N", 0.6667, 0.8333, 0.5353], ["N", 0.5, 0.0, 0.5353], ["N", 0.6667, 0.3333, 0.5353], ["N", 0.8333, 0.6667, 0.5353], ["N", 0.8333, 0.1667, 0.5353], ["Ga", 0.0, 0.5, 0.4931], ["Ga", 0.1667, 0.8333, 0.4931], ["Ga", 0.0, 0.0, 0.4931], ["Ga", 0.1667, 0.3333, 0.4931], ["Ga", 0.3333, 0.6667, 0.4931], ["Ga", 0.3333, 0.1667, 0.4931], ["Ga", 0.5, 0.5, 0.4931], ["Ga", 0.6667, 0.8333, 0.4931], ["Ga", 0.5, 0.0, 0.4931], ["Ga", 0.6667, 0.3333, 0.4931], ["Ga", 0.8333, 0.6667, 0.4931], ["Ga", 0.8333, 0.1667, 0.4931], ["N", 0.1667, 0.6667, 0.4793], ["N", 0.3333, 1.0, 0.4793], ["N", 0.1667, 0.1667, 0.4793], ["N", 0.3333, 0.5, 0.4793], ["N", 0.5, 0.8333, 0.4793], ["N", 0.5, 0.3333, 0.4793], ["N", 0.6667, 0.6667, 0.4793], ["N", 0.8333, 1.0, 0.4793], ["N", 0.6667, 0.1667, 0.4793], ["N", 0.8333, 0.5, 0.4793], ["N", 0.0, 0.8333, 0.4793], ["N", 1.0, 0.3333, 0.4793], ["Ga", 0.1667, 0.6667, 0.4371], ["Ga", 0.3333, 1.0, 0.4371], ["Ga", 0.1667, 0.1667, 0.4371], ["Ga", 0.3333, 0.5, 0.4371], ["Ga", 0.5, 0.8333, 0.4371], ["Ga", 0.5, 0.3333, 0.4371], ["Ga", 0.6667, 0.6667, 0.4371], ["Ga", 0.8333, 1.0, 0.4371], ["Ga", 0.6667, 0.1667, 0.4371], ["Ga", 0.8333, 0.5, 0.4371], ["Ga", 0.0, 0.8333, 0.4371], ["Ga", 1.0, 0.3333, 0.4371], ["N", 0.0, 0.5, 0.4233], ["N", 0.1667, 0.8333, 0.4233], ["N", 0.0, 0.0, 0.4233], ["N", 0.1667, 0.3333, 0.4233], ["N", 0.3333, 0.6667, 0.4233], ["N", 0.3333, 0.1667, 0.4233], ["N", 0.5, 0.5, 0.4233], ["N", 0.6667, 0.8333, 0.4233], ["N", 0.5, 0.0, 0.4233], ["N", 0.6667, 0.3333, 0.4233], ["N", 0.8333, 0.6667, 0.4233], ["N", 0.8333, 0.1667, 0.4233], ["Ga", 0.0, 0.5, 0.3811], ["Ga", 0.1667, 0.8333, 0.3811], ["Ga", 0.0, 0.0, 0.3811], ["Ga", 0.1667, 0.3333, 0.3811], ["Ga", 0.3333, 0.6667, 0.3811], ["Ga", 0.3333, 0.1667, 0.3811], ["Ga", 0.5, 0.5, 0.3811], ["Ga", 0.6667, 0.8333, 0.3811], ["Ga", 0.5, 0.0, 0.3811], ["Ga", 0.6667, 0.3333, 0.3811], ["Ga", 0.8333, 0.6667, 0.3811], ["Ga", 0.8333, 0.1667, 0.3811], ["N", 0.1667, 0.6667, 0.3673], ["N", 0.3333, 1.0, 0.3673], ["N", 0.1667, 0.1667, 0.3673], ["N", 0.3333, 0.5, 0.3673], ["N", 0.5, 0.8333, 0.3673], ["N", 0.5, 0.3333, 0.3673], ["N", 0.6667, 0.6667, 0.3673], ["N", 0.8333, 1.0, 0.3673], ["N", 0.6667, 0.1667, 0.3673], ["N", 0.8333, 0.5, 0.3673], ["N", 0.0, 0.8333, 0.3673], ["N", 1.0, 0.3333, 0.3673], ["H", 0.3333, 1.0, 0.3453], ["H", 0.1667, 0.1667, 0.3453], ["H", 0.3333, 0.5, 0.3453], ["H", 0.5, 0.8333, 0.3453], ["H", 0.6667, 0.6667, 0.3453], ["H", 0.6667, 0.1667, 0.3453], ["H", 0.8333, 0.5, 0.3453], ["H", 0.0, 0.8333, 0.3453], ["H", 1.0, 0.3333, 0.3453], ["Ga", 0.0035, 0.4957, 0.9992], ["Ga", 0.1655, 0.8268, 0.0004], ["Ga", 0.9943, 0.0047, 0.9995], ["Ga", 0.167, 0.3302, 0.0096], ["Ga", 0.3308, 0.6609, 0.9978], ["Ga", 0.3281, 0.1609, 0.0003], ["Ga", 0.4988, 0.4937, 0.9989], ["Ga", 0.661, 0.8275, 0.0001], ["Ga", 0.4987, 0.9992, 0.9975], ["Ga", 0.6741, 0.3387, 0.999], ["Ga", 0.8339, 0.6697, 0.9999], ["Ga", 0.8298, 0.1632, 0.009], ["N", 0.1668, 0.6607, 0.014], ["N", 0.3324, 0.9961, 0.0135], ["N", 0.1634, 0.1623, 0.0155], ["N", 0.3345, 0.4978, 0.0139], ["N", 0.4955, 0.8308, 0.0125], ["N", 0.5002, 0.3287, 0.013], ["N", 0.6635, 0.6619, 0.014], ["N", 0.8265, 0.9948, 0.0152], ["N", 0.6643, 0.1666, 0.0137], ["N", 0.8398, 0.5042, 0.0133], ["N", 0.0006, 0.8385, 0.0127], ["N", 0.9985, 0.3287, 0.0159], ["Ga", 0.1673, 0.6662, 0.0558], ["Ga", 0.3334, 0.999, 0.0556], ["Ga", 0.1666, 0.1637, 0.0576], ["Ga", 0.3367, 0.5032, 0.0569], ["Ga", 0.4991, 0.8334, 0.0551], ["Ga", 0.5002, 0.3331, 0.0554], ["Ga", 0.6666, 0.6659, 0.0559], ["Ga", 0.8326, 0.997, 0.0574], ["Ga", 0.6632, 0.1664, 0.0567], ["Ga", 0.8343, 0.501, 0.0556], ["Ga", 0.0003, 0.8336, 0.0555], ["Ga", 0.9997, 0.3349, 0.0585], ["N", 0.0, 0.5, 0.0698], ["N", 0.1667, 0.8333, 0.0698], ["N", 0.0, 0.0, 0.0698], ["N", 0.1667, 0.3333, 0.0698], ["N", 0.3333, 0.6667, 0.0698], ["N", 0.3333, 0.1667, 0.0698], ["N", 0.5, 0.5, 0.0698], ["N", 0.6667, 0.8333, 0.0698], ["N", 0.5, 0.0, 0.0698], ["N", 0.6667, 0.3333, 0.0698], ["N", 0.8333, 0.6667, 0.0698], ["N", 0.8333, 0.1667, 0.0698], ["Ga", 0.0, 0.5, 0.112], ["Ga", 0.1667, 0.8333, 0.112], ["Ga", 0.0, 0.0, 0.112], ["Ga", 0.1667, 0.3333, 0.112], ["Ga", 0.3333, 0.6667, 0.112], ["Ga", 0.3333, 0.1667, 0.112], ["Ga", 0.5, 0.5, 0.112], ["Ga", 0.6667, 0.8333, 0.112], ["Ga", 0.5, 0.0, 0.112], ["Ga", 0.6667, 0.3333, 0.112], ["Ga", 0.8333, 0.6667, 0.112], ["Ga", 0.8333, 0.1667, 0.112], ["N", 0.1667, 0.6667, 0.1258], ["N", 0.3333, 1.0, 0.1258], ["N", 0.1667, 0.1667, 0.1258], ["N", 0.3333, 0.5, 0.1258], ["N", 0.5, 0.8333, 0.1258], ["N", 0.5, 0.3333, 0.1258], ["N", 0.6667, 0.6667, 0.1258], ["N", 0.8333, 1.0, 0.1258], ["N", 0.6667, 0.1667, 0.1258], ["N", 0.8333, 0.5, 0.1258], ["N", 0.0, 0.8333, 0.1258], ["N", 1.0, 0.3333, 0.1258], ["Ga", 0.1667, 0.6667, 0.168], ["Ga", 0.3333, 1.0, 0.168], ["Ga", 0.1667, 0.1667, 0.168], ["Ga", 0.3333, 0.5, 0.168], ["Ga", 0.5, 0.8333, 0.168], ["Ga", 0.5, 0.3333, 0.168], ["Ga", 0.6667, 0.6667, 0.168], ["Ga", 0.8333, 1.0, 0.168], ["Ga", 0.6667, 0.1667, 0.168], ["Ga", 0.8333, 0.5, 0.168], ["Ga", 0.0, 0.8333, 0.168], ["Ga", 1.0, 0.3333, 0.168], ["N", 0.0, 0.5, 0.1819], ["N", 0.1667, 0.8333, 0.1819], ["N", 0.0, 0.0, 0.1819], ["N", 0.1667, 0.3333, 0.1819], ["N", 0.3333, 0.6667, 0.1819], ["N", 0.3333, 0.1667, 0.1819], ["N", 0.5, 0.5, 0.1819], ["N", 0.6667, 0.8333, 0.1819], ["N", 0.5, 0.0, 0.1819], ["N", 0.6667, 0.3333, 0.1819], ["N", 0.8333, 0.6667, 0.1819], ["N", 0.8333, 0.1667, 0.1819], ["Ga", 0.0, 0.5, 0.2241], ["Ga", 0.1667, 0.8333, 0.2241], ["Ga", 0.0, 0.0, 0.2241], ["Ga", 0.1667, 0.3333, 0.2241], ["Ga", 0.3333, 0.6667, 0.2241], ["Ga", 0.3333, 0.1667, 0.2241], ["Ga", 0.5, 0.5, 0.2241], ["Ga", 0.6667, 0.8333, 0.2241], ["Ga", 0.5, 0.0, 0.2241], ["Ga", 0.6667, 0.3333, 0.2241], ["Ga", 0.8333, 0.6667, 0.2241], ["Ga", 0.8333, 0.1667, 0.2241], ["N", 0.1667, 0.6667, 0.2379], ["N", 0.3333, 1.0, 0.2379], ["N", 0.1667, 0.1667, 0.2379], ["N", 0.3333, 0.5, 0.2379], ["N", 0.5, 0.8333, 0.2379], ["N", 0.5, 0.3333, 0.2379], ["N", 0.6667, 0.6667, 0.2379], ["N", 0.8333, 1.0, 0.2379], ["N", 0.6667, 0.1667, 0.2379], ["N", 0.8333, 0.5, 0.2379], ["N", 0.0, 0.8333, 0.2379], ["N", 1.0, 0.3333, 0.2379], ["H", 0.3333, 1.0, 0.2599], ["H", 0.1667, 0.1667, 0.2599], ["H", 0.3333, 0.5, 0.2599], ["H", 0.5, 0.8333, 0.2599], ["H", 0.6667, 0.6667, 0.2599], ["H", 0.6667, 0.1667, 0.2599], ["H", 0.8333, 0.5, 0.2599], ["H", 0.0, 0.8333, 0.2599], ["H", 1.0, 0.3333, 0.2599], ["La", 0.0397, 0.2934, 0.6721], ["O", 0.9291, 0.9504, 0.8345], ["La", 0.6615, 0.8446, 0.7344], ["O", 0.2965, 0.1495, 0.9617], ["O", 0.4358, 0.8054, 0.7466], ["O", 0.5614, 0.8146, 0.8148], ["La", 0.5131, 0.4026, 0.869], ["O", 0.4979, 0.4934, 0.9591], ["O", 0.8406, 0.2265, 0.6972], ["O", 0.695, 0.6885, 0.7612], ["La", 0.7559, 0.225, 0.7465], ["La", 0.7871, 0.035, 0.8127], ["O", 0.1181, 0.307, 0.7517], ["O", 0.5045, 0.0154, 0.9578], ["Hf", 0.6546, 0.6511, 0.9386], ["Hf", 0.3811, 0.9581, 0.7346], ["O", 0.809, 0.6607, 0.6456], ["O", 0.0043, 0.0074, 0.7192], ["O", 0.2388, 0.3137, 0.7009], ["La", 0.9164, 0.8693, 0.6781], ["O", 0.1644, 0.6021, 0.8306], ["La", 0.4319, 0.2089, 0.791], ["O", 0.6154, 0.6317, 0.8515], ["La", 0.8039, 0.4794, 0.6741], ["O", 0.9794, 0.0465, 0.9616], ["O", 0.5562, 0.0643, 0.7048], ["Hf", 0.638, 0.516, 0.7344], ["O", 0.0092, 0.7406, 0.905], ["O", 0.5731, 0.3903, 0.6969], ["O", 0.3405, 0.5504, 0.787], ["La", 0.5406, 0.7887, 0.8643], ["O", 0.822, 0.6575, 0.7088], ["O", 0.9494, 0.7083, 0.7908], ["O", 0.123, 0.5661, 0.9049], ["O", 0.1981, 0.1284, 0.777], ["O", 0.5129, 0.5999, 0.7156], ["O", 0.9041, 0.5209, 0.86], ["La", 0.8092, 0.0162, 0.9278], ["O", 0.6899, 0.542, 0.9084], ["O", 0.1538, 0.7979, 0.9611], ["La", 0.392, 0.0301, 0.8631], ["O", 0.3158, 0.0994, 0.7206], ["O", 0.3493, 0.268, 0.6425], ["O", 0.0169, 0.0484, 0.6457], ["O", 0.2255, 0.873, 0.7641], ["O", 0.1123, 0.8351, 0.8529], ["La", 0.4282, 0.1573, 0.6748], ["O", 0.6398, 0.3006, 0.6452], ["O", 0.0115, 0.4503, 0.9617], ["O", 0.6719, 0.8255, 0.961], ["O", 0.7696, 0.4527, 0.753], ["La", 0.3307, 0.8124, 0.9313], ["O", 0.7183, 0.9096, 0.6837], ["La", 0.866, 0.7683, 0.8719], ["La", 0.2791, 0.5319, 0.7353], ["O", 0.5166, 0.0012, 0.6462], ["O", 0.6738, 0.7882, 0.9054], ["Hf", 0.1739, 0.1654, 0.7346], ["O", 0.588, 0.2435, 0.8856], ["La", 0.018, 0.6838, 0.7422], ["Hf", 0.6843, 0.0619, 0.673], ["O", 0.842, 0.2872, 0.7973], ["La", 0.1061, 0.9527, 0.935], ["La", 0.1702, 0.4194, 0.9296], ["La", 0.3306, 0.7685, 0.795], ["O", 0.2648, 0.5559, 0.6771], ["O", 0.527, 0.1053, 0.7626], ["O", 0.6736, 0.0326, 0.8612], ["O", 0.0154, 0.5489, 0.7008], ["La", 0.1105, 0.1691, 0.8675], ["O", 0.6004, 0.4026, 0.8202], ["O", 0.3378, 0.7957, 0.8784], ["O", 0.0179, 0.4916, 0.646], ["O", 0.835, 0.1667, 0.643], ["O", 0.1149, 0.5655, 0.7659], ["O", 0.9443, 0.2432, 0.9067], ["La", 0.9022, 0.5387, 0.9314], ["O", 0.2907, 0.3568, 0.8949], ["O", 0.4828, 0.4051, 0.7623], ["O", 0.829, 0.6811, 0.9596], ["Hf", 0.1677, 0.6671, 0.6742], ["O", 0.3163, 0.1917, 0.8459], ["La", 0.5565, 0.5934, 0.8], ["La", 0.1026, 0.3899, 0.798], ["La", 0.8234, 0.2734, 0.8698], ["O", 0.9658, 0.9831, 0.8998], ["O", 0.3216, 0.6334, 0.9585], ["La", 0.8339, 0.4899, 0.8066], ["O", 0.7691, 0.0335, 0.764], ["O", 0.3553, 0.9796, 0.816], ["O", 0.9876, 0.2433, 0.8409], ["O", 0.6994, 0.3516, 0.96], ["O", 0.1557, 0.807, 0.6474], ["O", 0.2416, 0.806, 0.7061], ["Hf", 0.1154, 0.6644, 0.8669], ["La", 0.4969, 0.2206, 0.9352], ["O", 0.4969, 0.6533, 0.629], ["La", 0.4404, 0.4911, 0.6726], ["La", 0.104, 0.924, 0.8064], ["O", 0.3161, 0.0137, 0.9113]]}, "structure_after_r2scan": {"lattice_angstrom": [[9.567, 5.524, 0.0], [-9.567, 5.524, 0.0], [0.0, 0.0, 46.364]], "sites_fractional": [["Ga", 0.005, 0.5022, 0.6073], ["Ga", 0.1685, 0.8357, 0.6075], ["Ga", 0.0026, 0.9977, 0.6069], ["Ga", 0.1659, 0.3293, 0.5981], ["Ga", 0.3505, 0.6689, 0.6034], ["Ga", 0.3404, 0.1904, 0.604], ["Ga", 0.4908, 0.4919, 0.605], ["Ga", 0.6463, 0.8122, 0.6037], ["Ga", 0.5004, 0.0028, 0.6051], ["Ga", 0.6653, 0.326, 0.6071], ["Ga", 0.8308, 0.6664, 0.6064], ["Ga", 0.8313, 0.1604, 0.6067], ["N", 0.1761, 0.6682, 0.5931], ["N", 0.3332, 0.0105, 0.5937], ["N", 0.1645, 0.1636, 0.5898], ["N", 0.3291, 0.495, 0.5889], ["N", 0.4997, 0.8398, 0.5887], ["N", 0.5118, 0.338, 0.5892], ["N", 0.6635, 0.6576, 0.5902], ["N", 0.8263, 0.9882, 0.5938], ["N", 0.6702, 0.1659, 0.5912], ["N", 0.8357, 0.4982, 0.5935], ["N", 0.0008, 0.8307, 0.592], ["N", 0.9984, 0.3308, 0.5921], ["Ga", 0.1679, 0.6672, 0.5503], ["Ga", 0.3331, 0.0013, 0.5505], ["Ga", 0.1662, 0.1643, 0.548], ["Ga", 0.3343, 0.5007, 0.5474], ["Ga", 0.5005, 0.835, 0.5479], ["Ga", 0.5027, 0.3345, 0.5484], ["Ga", 0.6671, 0.6654, 0.5489], ["Ga", 0.8321, 0.9981, 0.5506], ["Ga", 0.667, 0.167, 0.5497], ["Ga", 0.8325, 0.4994, 0.5507], ["Ga", 0.9999, 0.8325, 0.5501], ["Ga", 0.9979, 0.3333, 0.5491], ["N", 0.0, 0.5, 0.5353], ["N", 0.1667, 0.8333, 0.5353], ["N", 0.0, 0.0, 0.5353], ["N", 0.1667, 0.3333, 0.5353], ["N", 0.3333, 0.6667, 0.5353], ["N", 0.3333, 0.1667, 0.5353], ["N", 0.5, 0.5, 0.5353], ["N", 0.6667, 0.8333, 0.5353], ["N", 0.5, 0.0, 0.5353], ["N", 0.6667, 0.3333, 0.5353], ["N", 0.8333, 0.6667, 0.5353], ["N", 0.8333, 0.1667, 0.5353], ["Ga", 0.0, 0.5, 0.4931], ["Ga", 0.1667, 0.8333, 0.4931], ["Ga", 0.0, 0.0, 0.4931], ["Ga", 0.1667, 0.3333, 0.4931], ["Ga", 0.3333, 0.6667, 0.4931], ["Ga", 0.3333, 0.1667, 0.4931], ["Ga", 0.5, 0.5, 0.4931], ["Ga", 0.6667, 0.8333, 0.4931], ["Ga", 0.5, 0.0, 0.4931], ["Ga", 0.6667, 0.3333, 0.4931], ["Ga", 0.8333, 0.6667, 0.4931], ["Ga", 0.8333, 0.1667, 0.4931], ["N", 0.1667, 0.6667, 0.4793], ["N", 0.3333, 1.0, 0.4793], ["N", 0.1667, 0.1667, 0.4793], ["N", 0.3333, 0.5, 0.4793], ["N", 0.5, 0.8333, 0.4793], ["N", 0.5, 0.3333, 0.4793], ["N", 0.6667, 0.6667, 0.4793], ["N", 0.8333, 1.0, 0.4793], ["N", 0.6667, 0.1667, 0.4793], ["N", 0.8333, 0.5, 0.4793], ["N", 0.0, 0.8333, 0.4793], ["N", 1.0, 0.3333, 0.4793], ["Ga", 0.1667, 0.6667, 0.4371], ["Ga", 0.3333, 1.0, 0.4371], ["Ga", 0.1667, 0.1667, 0.4371], ["Ga", 0.3333, 0.5, 0.4371], ["Ga", 0.5, 0.8333, 0.4371], ["Ga", 0.5, 0.3333, 0.4371], ["Ga", 0.6667, 0.6667, 0.4371], ["Ga", 0.8333, 1.0, 0.4371], ["Ga", 0.6667, 0.1667, 0.4371], ["Ga", 0.8333, 0.5, 0.4371], ["Ga", 0.0, 0.8333, 0.4371], ["Ga", 1.0, 0.3333, 0.4371], ["N", 0.0, 0.5, 0.4233], ["N", 0.1667, 0.8333, 0.4233], ["N", 0.0, 0.0, 0.4233], ["N", 0.1667, 0.3333, 0.4233], ["N", 0.3333, 0.6667, 0.4233], ["N", 0.3333, 0.1667, 0.4233], ["N", 0.5, 0.5, 0.4233], ["N", 0.6667, 0.8333, 0.4233], ["N", 0.5, 0.0, 0.4233], ["N", 0.6667, 0.3333, 0.4233], ["N", 0.8333, 0.6667, 0.4233], ["N", 0.8333, 0.1667, 0.4233], ["Ga", 0.0, 0.5, 0.3811], ["Ga", 0.1667, 0.8333, 0.3811], ["Ga", 0.0, 0.0, 0.3811], ["Ga", 0.1667, 0.3333, 0.3811], ["Ga", 0.3333, 0.6667, 0.3811], ["Ga", 0.3333, 0.1667, 0.3811], ["Ga", 0.5, 0.5, 0.3811], ["Ga", 0.6667, 0.8333, 0.3811], ["Ga", 0.5, 0.0, 0.3811], ["Ga", 0.6667, 0.3333, 0.3811], ["Ga", 0.8333, 0.6667, 0.3811], ["Ga", 0.8333, 0.1667, 0.3811], ["N", 0.1667, 0.6667, 0.3673], ["N", 0.3333, 1.0, 0.3673], ["N", 0.1667, 0.1667, 0.3673], ["N", 0.3333, 0.5, 0.3673], ["N", 0.5, 0.8333, 0.3673], ["N", 0.5, 0.3333, 0.3673], ["N", 0.6667, 0.6667, 0.3673], ["N", 0.8333, 1.0, 0.3673], ["N", 0.6667, 0.1667, 0.3673], ["N", 0.8333, 0.5, 0.3673], ["N", 0.0, 0.8333, 0.3673], ["N", 1.0, 0.3333, 0.3673], ["H", 0.3333, 1.0, 0.3453], ["H", 0.1667, 0.1667, 0.3453], ["H", 0.3333, 0.5, 0.3453], ["H", 0.5, 0.8333, 0.3453], ["H", 0.6667, 0.6667, 0.3453], ["H", 0.6667, 0.1667, 0.3453], ["H", 0.8333, 0.5, 0.3453], ["H", 0.0, 0.8333, 0.3453], ["H", 1.0, 0.3333, 0.3453], ["Ga", 0.0029, 0.5017, 0.9987], ["Ga", 0.1654, 0.8316, 1.0], ["Ga", 0.994, 0.0091, 0.9996], ["Ga", 0.1667, 0.3321, 0.0083], ["Ga", 0.3308, 0.6652, 0.997], ["Ga", 0.3287, 0.1649, 0.0001], ["Ga", 0.4992, 0.4975, 0.9987], ["Ga", 0.6618, 0.832, 0.0006], ["Ga", 0.4988, 0.002, 0.9967], ["Ga", 0.6747, 0.3418, 0.9984], ["Ga", 0.8333, 0.6733, 0.9995], ["Ga", 0.8318, 0.1665, 0.0076], ["N", 0.1672, 0.6654, 0.0139], ["N", 0.3332, 0.9999, 0.0135], ["N", 0.1639, 0.1654, 0.0157], ["N", 0.3339, 0.5007, 0.0135], ["N", 0.4952, 0.8339, 0.0127], ["N", 0.5011, 0.3324, 0.013], ["N", 0.6636, 0.6653, 0.0141], ["N", 0.8271, 0.9984, 0.0158], ["N", 0.6657, 0.1694, 0.0133], ["N", 0.839, 0.508, 0.0134], ["N", 0.9999, 0.8419, 0.0128], ["N", 0.9995, 0.3333, 0.0153], ["Ga", 0.1673, 0.6668, 0.0554], ["Ga", 0.3335, 0.9994, 0.0553], ["Ga", 0.1667, 0.1644, 0.0573], ["Ga", 0.3364, 0.5033, 0.0563], ["Ga", 0.4987, 0.8338, 0.0549], ["Ga", 0.5004, 0.3335, 0.0551], ["Ga", 0.6666, 0.6662, 0.0557], ["Ga", 0.8325, 0.9978, 0.0573], ["Ga", 0.6634, 0.1665, 0.0561], ["Ga", 0.8341, 0.5015, 0.0553], ["Ga", 0.0001, 0.8341, 0.0552], ["Ga", 0.9998, 0.3351, 0.0578], ["N", 0.0, 0.5, 0.0698], ["N", 0.1667, 0.8333, 0.0698], ["N", 0.0, 0.0, 0.0698], ["N", 0.1667, 0.3333, 0.0698], ["N", 0.3333, 0.6667, 0.0698], ["N", 0.3333, 0.1667, 0.0698], ["N", 0.5, 0.5, 0.0698], ["N", 0.6667, 0.8333, 0.0698], ["N", 0.5, 0.0, 0.0698], ["N", 0.6667, 0.3333, 0.0698], ["N", 0.8333, 0.6667, 0.0698], ["N", 0.8333, 0.1667, 0.0698], ["Ga", 0.0, 0.5, 0.112], ["Ga", 0.1667, 0.8333, 0.112], ["Ga", 0.0, 0.0, 0.112], ["Ga", 0.1667, 0.3333, 0.112], ["Ga", 0.3333, 0.6667, 0.112], ["Ga", 0.3333, 0.1667, 0.112], ["Ga", 0.5, 0.5, 0.112], ["Ga", 0.6667, 0.8333, 0.112], ["Ga", 0.5, 0.0, 0.112], ["Ga", 0.6667, 0.3333, 0.112], ["Ga", 0.8333, 0.6667, 0.112], ["Ga", 0.8333, 0.1667, 0.112], ["N", 0.1667, 0.6667, 0.1258], ["N", 0.3333, 1.0, 0.1258], ["N", 0.1667, 0.1667, 0.1258], ["N", 0.3333, 0.5, 0.1258], ["N", 0.5, 0.8333, 0.1258], ["N", 0.5, 0.3333, 0.1258], ["N", 0.6667, 0.6667, 0.1258], ["N", 0.8333, 1.0, 0.1258], ["N", 0.6667, 0.1667, 0.1258], ["N", 0.8333, 0.5, 0.1258], ["N", 0.0, 0.8333, 0.1258], ["N", 1.0, 0.3333, 0.1258], ["Ga", 0.1667, 0.6667, 0.168], ["Ga", 0.3333, 1.0, 0.168], ["Ga", 0.1667, 0.1667, 0.168], ["Ga", 0.3333, 0.5, 0.168], ["Ga", 0.5, 0.8333, 0.168], ["Ga", 0.5, 0.3333, 0.168], ["Ga", 0.6667, 0.6667, 0.168], ["Ga", 0.8333, 1.0, 0.168], ["Ga", 0.6667, 0.1667, 0.168], ["Ga", 0.8333, 0.5, 0.168], ["Ga", 0.0, 0.8333, 0.168], ["Ga", 1.0, 0.3333, 0.168], ["N", 0.0, 0.5, 0.1819], ["N", 0.1667, 0.8333, 0.1819], ["N", 0.0, 0.0, 0.1819], ["N", 0.1667, 0.3333, 0.1819], ["N", 0.3333, 0.6667, 0.1819], ["N", 0.3333, 0.1667, 0.1819], ["N", 0.5, 0.5, 0.1819], ["N", 0.6667, 0.8333, 0.1819], ["N", 0.5, 0.0, 0.1819], ["N", 0.6667, 0.3333, 0.1819], ["N", 0.8333, 0.6667, 0.1819], ["N", 0.8333, 0.1667, 0.1819], ["Ga", 0.0, 0.5, 0.2241], ["Ga", 0.1667, 0.8333, 0.2241], ["Ga", 0.0, 0.0, 0.2241], ["Ga", 0.1667, 0.3333, 0.2241], ["Ga", 0.3333, 0.6667, 0.2241], ["Ga", 0.3333, 0.1667, 0.2241], ["Ga", 0.5, 0.5, 0.2241], ["Ga", 0.6667, 0.8333, 0.2241], ["Ga", 0.5, 0.0, 0.2241], ["Ga", 0.6667, 0.3333, 0.2241], ["Ga", 0.8333, 0.6667, 0.2241], ["Ga", 0.8333, 0.1667, 0.2241], ["N", 0.1667, 0.6667, 0.2379], ["N", 0.3333, 1.0, 0.2379], ["N", 0.1667, 0.1667, 0.2379], ["N", 0.3333, 0.5, 0.2379], ["N", 0.5, 0.8333, 0.2379], ["N", 0.5, 0.3333, 0.2379], ["N", 0.6667, 0.6667, 0.2379], ["N", 0.8333, 1.0, 0.2379], ["N", 0.6667, 0.1667, 0.2379], ["N", 0.8333, 0.5, 0.2379], ["N", 0.0, 0.8333, 0.2379], ["N", 1.0, 0.3333, 0.2379], ["H", 0.3333, 1.0, 0.2599], ["H", 0.1667, 0.1667, 0.2599], ["H", 0.3333, 0.5, 0.2599], ["H", 0.5, 0.8333, 0.2599], ["H", 0.6667, 0.6667, 0.2599], ["H", 0.6667, 0.1667, 0.2599], ["H", 0.8333, 0.5, 0.2599], ["H", 0.0, 0.8333, 0.2599], ["H", 1.0, 0.3333, 0.2599], ["La", 0.0235, 0.3283, 0.6822], ["O", 0.9174, 0.9669, 0.8351], ["La", 0.6655, 0.8818, 0.7353], ["O", 0.2965, 0.1612, 0.9619], ["O", 0.4336, 0.8368, 0.7491], ["O", 0.5505, 0.8358, 0.8152], ["La", 0.5073, 0.4223, 0.8682], ["O", 0.5002, 0.5028, 0.9592], ["O", 0.8025, 0.265, 0.6975], ["O", 0.6931, 0.7189, 0.7616], ["La", 0.7424, 0.257, 0.7477], ["La", 0.7781, 0.0551, 0.813], ["O", 0.1032, 0.345, 0.7401], ["O", 0.5028, 0.0187, 0.9573], ["Hf", 0.6526, 0.6647, 0.9388], ["Hf", 0.3685, 0.9786, 0.7345], ["O", 0.8019, 0.6711, 0.6453], ["O", 0.98, 0.0415, 0.717], ["O", 0.2448, 0.3077, 0.6945], ["La", 0.8822, 0.8868, 0.6768], ["O", 0.1374, 0.6061, 0.83], ["La", 0.4144, 0.2348, 0.7898], ["O", 0.6142, 0.6548, 0.8513], ["La", 0.7917, 0.4902, 0.6749], ["O", 0.9803, 0.0644, 0.9627], ["O", 0.5148, 0.082, 0.7011], ["Hf", 0.6328, 0.5489, 0.7344], ["O", 0.0136, 0.7588, 0.9051], ["O", 0.5642, 0.4179, 0.6971], ["O", 0.3253, 0.5672, 0.7876], ["La", 0.5383, 0.8106, 0.8644], ["O", 0.8155, 0.6831, 0.7082], ["O", 0.9421, 0.7335, 0.7914], ["O", 0.1196, 0.581, 0.9043], ["O", 0.1734, 0.1681, 0.7764], ["O", 0.5119, 0.6358, 0.7163], ["O", 0.8904, 0.5432, 0.8624], ["La", 0.8068, 0.0308, 0.9278], ["O", 0.6886, 0.5607, 0.9081], ["O", 0.152, 0.8099, 0.961], ["La", 0.3871, 0.0489, 0.8619], ["O", 0.2873, 0.108, 0.7221], ["O", 0.3745, 0.3359, 0.6348], ["O", 0.0373, 0.0282, 0.6449], ["O", 0.2123, 0.8972, 0.7646], ["O", 0.1025, 0.8503, 0.8514], ["La", 0.3978, 0.1971, 0.6786], ["O", 0.6334, 0.2904, 0.6466], ["O", 0.0075, 0.4642, 0.9612], ["O", 0.6767, 0.8384, 0.9619], ["O", 0.7634, 0.4841, 0.7536], ["La", 0.3208, 0.8198, 0.9298], ["O", 0.6993, 0.9453, 0.686], ["La", 0.8618, 0.7846, 0.8713], ["La", 0.2825, 0.588, 0.7354], ["O", 0.5114, 0.9866, 0.6433], ["O", 0.6662, 0.805, 0.9063], ["Hf", 0.1551, 0.189, 0.7325], ["O", 0.5801, 0.2627, 0.8853], ["La", 0.0051, 0.704, 0.7421], ["Hf", 0.6621, 0.0927, 0.6713], ["O", 0.8347, 0.3163, 0.798], ["La", 0.1043, 0.9671, 0.9346], ["La", 0.1627, 0.4307, 0.9283], ["La", 0.3123, 0.7868, 0.7966], ["O", 0.2507, 0.5682, 0.6804], ["O", 0.5126, 0.1351, 0.761], ["O", 0.6631, 0.0546, 0.8611], ["O", 0.0022, 0.5574, 0.7012], ["La", 0.1017, 0.1848, 0.8659], ["O", 0.5858, 0.422, 0.8196], ["O", 0.3283, 0.8102, 0.8761], ["O", 0.0124, 0.504, 0.6469], ["O", 0.8434, 0.1745, 0.646], ["O", 0.105, 0.5903, 0.7667], ["O", 0.9305, 0.2587, 0.907], ["La", 0.8967, 0.5497, 0.9292], ["O", 0.2827, 0.376, 0.8937], ["O", 0.4772, 0.4344, 0.7617], ["O", 0.8259, 0.688, 0.9596], ["Hf", 0.1579, 0.6817, 0.6747], ["O", 0.3065, 0.209, 0.8454], ["La", 0.5474, 0.6179, 0.7997], ["La", 0.0888, 0.4025, 0.7946], ["La", 0.818, 0.2939, 0.8688], ["O", 0.9649, 0.0007, 0.9002], ["O", 0.3221, 0.6445, 0.9579], ["La", 0.8283, 0.5171, 0.8078], ["O", 0.7704, 0.0708, 0.7648], ["O", 0.3482, 0.0042, 0.8151], ["O", 0.9788, 0.2593, 0.8396], ["O", 0.6981, 0.3558, 0.9597], ["O", 0.1628, 0.817, 0.6463], ["O", 0.2301, 0.806, 0.709], ["Hf", 0.107, 0.6814, 0.8664], ["La", 0.4956, 0.2293, 0.9345], ["O", 0.4928, 0.668, 0.6303], ["La", 0.4347, 0.5255, 0.673], ["La", 0.0953, 0.9498, 0.8055], ["O", 0.3143, 0.0249, 0.9115]]}, "definitions": "The barrier for holes is the channel's valence edge less the insulator's, and that for electrons is the insulator's conduction edge less the channel's. By our own rule, the glass's valence edge passes over one filled level for every 20 anions, which in oxides usually puts it 0.2 to 0.7 eV under the highest, and with nitrogen can put it further. Its conduction edge passes over up to as many empty levels that are spread over fewer than ten atoms.", "run_times": ["r²SCAN and HSE06 on the channel's crystal (4 atoms): 11 s on 16 vCPUs (Intel Xeon).", "melt, quench and vibrations of the glass with PET-MAD, 6 runs (91 atoms): 1,328 to 1,493 s each on 4 vCPUs (AMD EPYC).", "r²SCAN relaxation of the glass in the DFT code, 6 runs (91 atoms): 168 to 348 s each on 16 vCPUs (AMD EPYC, Intel Xeon).", "levels of the glass in the DFT code, once with HSE06 and twice with dielectric-dependent PBE0, 6 runs (91 atoms): 283 to 843 s each on 16 vCPUs (AMD EPYC, Intel Xeon).", "melt and quench of the insulator on the channel with PET-MAD, 10 runs (268 atoms): 1,113 to 5,757 s each on 16 vCPUs (AMD EPYC).", "r²SCAN relaxation of the stack in the DFT code, 10 runs (358 atoms): 402 to 1,560 s each on 16 vCPUs (Intel Xeon)."]}